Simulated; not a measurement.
{"formula": "AuGeF6", "space_group": "P-1", "property": "electric field gradients and quadrupole couplings", "method": {"name": "r²SCAN+rVV10", "program": "dft", "known_error": "These runs use the DFT code's usual PAW data, as the ground state did."}, "notes": ["The gradients are for atoms at rest. Vzz is the tensor's principal value of largest size. A coupling is the size of eQVzz/h, for the isotope's tabulated quadrupole moment Q (Stone, IAEA, INDC(NDS)-0833, 2021). A site's number counts its element's sites in the structure's order.", "Spin–orbit coupling is left out, which can move the gradients at and beside Au. In our tests it moved some heavy elements' by next to nothing, and Bi's in Bi₂Se₃ by over half.", "The gradients are those of the magnetic state, whose order, uneven filling of the orbitals or slight distortion can give a site a gradient or an asymmetry that the structure's symmetry forbids. Where it makes a site's atoms differ, the largest is given. An NQR line leaves out the hyperfine field of that order, which would split it.", "The remaining notes are on the crystal's structure and ground state.", "Without a U, the gap in r²SCAN+rVV10 of a compound with moments on an open d shell can be several times too narrow.", "With spin–orbit coupling a gap in r²SCAN+rVV10 is usually too narrow, so it needn't be nearer the real one than the gap without.", "r²SCAN+rVV10 can choose the wrong magnetic order, or give one to a crystal that really has none."], "values": {"sites": {"Au": {"Vzz_1e21_V_per_m2": -27.9, "asymmetry": 0.2, "Vzz_axis": "at 87° to its shortest bond (to F)", "isotope": "197Au", "quadrupole_coupling_size_MHz": 369, "highest_NQR_line_MHz": 186}, "Ge": {"Vzz_1e21_V_per_m2": -10.7, "asymmetry": 0.03, "isotope": "73Ge", "quadrupole_coupling_size_MHz": 50.6, "highest_NQR_line_MHz": 8.43}, "F1": {"Vzz_1e21_V_per_m2": 15.9, "asymmetry": 0.09}, "F2": {"Vzz_1e21_V_per_m2": 16.4, "asymmetry": 0.46}, "F3": {"Vzz_1e21_V_per_m2": 14.8, "asymmetry": 0.55}}}, "structure": {"cell": {"a": 4.89, "b": 5.039, "c": 5.246, "alpha": 112.45, "beta": 91.29, "gamma": 117.49}, "sites": [["Au", "1a", 0, 0, 0], ["Ge", "1f", 0.5, 0, 0.5], ["F", "2i", 0.1396, 0.6318, 0.3044], ["F", "2i", 0.2952, 0.1719, 0.7411], ["F", "2i", 0.4416, 0.181, 0.2735]], "relaxed_in": "r²SCAN+rVV10", "starting_structure": "a calculated one from the Alexandria database"}, "ground_state": {"method": "r²SCAN+rVV10", "program": "dft", "energy_above_hull_meV_per_atom": 0, "magnetic_order": "antiferromagnetic"}, "notes_on_the_results": {"notes": ["By Löwdin's projections in the DFT code, Au's d orbitals hold 9.22 electrons, and dxy + dx²−y² − (dxz + dyz)/2 − dz² is −0.64, with z along the axis of Vzz. These counts move charge from anions to cations, so they compare only between sites with like neighbours, and to about 0.03 electron. A positive imbalance makes Vzz more positive, but uneven p orbitals, which aren't counted, often outweigh it.", "The gradient at Au is less sure than the known error says. Those of linear gold(I) were 11 to 38% too small, and those of square-planar gold(III) up to 1.9 mm/s off, most of all where the measured one is near zero."]}, "run_times": {"this_property": ["r²SCAN+rVV10 single point with electric field gradients (16 atoms, 216 k-points, spin-polarised): 62 s on 16 vCPUs (Intel Xeon).", "r²SCAN+rVV10 single point (16 atoms, 216 k-points, spin-polarised): 44 s on 16 vCPUs (AMD EPYC).", "Together these used 28 vCPU-minutes."]}}